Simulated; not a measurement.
{"formula": "Y2MgFe2", "space_group": "Cmmm", "property": "magnetic ground state among collinear orders", "method": {"name": "r²SCAN", "program": "dft", "known_error": "On metals of V to Ni other than oxides and halides in our tests, it told rightly whether a magnet has a net moment or is an antiferromagnet in 82 of 96, made strong magnets' net moments 14% too large on average, and gave moments to 13 of 22 that have no magnetic order. Its competing phases and elements may have used any of our builds. Put on one zero, their energies agreed within 0.13 meV per atom in nine of ten, but about one magnetic run in fifty ended in another state."}, "notes": ["The moments are spins alone, and a site's is that within a sphere whose radius is about 0.4 of its atom's shortest bond.", "Moments that are too large can reverse the polarisation's sign, as they do in iron.", "r²SCAN puts the magnetic metals Cr, Fe and Co too low in energy beside many of their compounds, so one that has been made can seem unstable, most of all where that element is among its competing phases.", "In our tests r²SCAN made most magnetic metals' net moments too large, a few by over half. A weak moment can be several times too large, and even a large one may not be real."], "caution": "Some of these results are doubtful; see the notes after them.", "values": {"magnetic_order": "ferromagnetic", "kind_of_order_is_decided_in_this_method": true, "net_moment_μB_per_formula_unit": 3.99, "magnetisation_T": 0.42, "site_moments_μB": {"Y": -0.24, "Mg": -0.05, "Fe": 2.64}, "spin_polarisation_at_fermi_level_percent": -29, "list_of_orders": [{"order": "parallel spins", "energy_meV_per_magnetic_atom": 0}, {"order": "spins opposed in none of the Fe–Fe pairs at 2.41 Å, none at 3.76 Å and all at 5.97 Å", "energy_meV_per_magnetic_atom": 17.4}, {"order": "spins opposed in 1/4 of the Fe–Fe pairs at 2.41 Å, none at 3.76 Å and all at 5.97 Å", "energy_meV_per_magnetic_atom": 107}, {"order": "spins opposed in none of the Fe–Fe pairs at 2.41 Å, all at 3.76 Å and none at 5.97 Å", "energy_meV_per_magnetic_atom": 123}, {"order": "spins opposed in all of the Fe–Fe pairs at 2.41 Å, none at 3.76 Å and none at 5.97 Å", "energy_meV_per_magnetic_atom": 345}]}, "structure": {"cell": {"a": 4.069, "b": 14.552, "c": 3.759}, "sites": [["Y", "4i", 0, 0.1377, 0], ["Mg", "2c", 0.5, 0, 0.5], ["Fe", "4j", 0, 0.2947, 0.5]], "relaxed_in": "r²SCAN", "starting_structure": "a calculated one from the Alexandria database"}, "ground_state": {"method": "r²SCAN", "program": "dft", "energy_above_hull_meV_per_atom": 108}, "notes_on_the_results": {"notes": ["By their coarse meshes of k-points, the list's energies can be several meV off.", "The polarisation is averaged over about 0.1 eV, and is negative since it favours the minority spin.", "This is the lowest state found from 19 collinear starts. The list's distances and energies, per Fe, are from rougher runs with fewer k-points, on the structure relaxed from parallel spins. With the two compared states relaxed and with the full k-points, the best other state lies 18.8 meV per Fe higher. The list leaves out further states, from +159 up."]}}